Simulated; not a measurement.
{"formula": "GaSe", "space_group": "P-6m2", "property": "doping limits", "method": {"name": "r²SCAN+rVV10 supercells of the charged native defects, at one k-point, corrected for their size, and set against HSE06's band edges", "program": "VASP 6.6.1, with our DFT code for the band edges and the permittivity, and pydefect 0.10.1 for the correction", "known_error": "Where two crystals' limits differed by 0.75 eV or more, the one with the lower value had reached the higher measured carrier density in 26 of 26 p-type pairs, mostly against three oxides, and 36 of 47 n-type ones, and in wide gaps the limits can be too hopeful by 0.7 eV or more."}, "notes": ["A limit is the Fermi level at which the first of these native defects costs nothing, and says nothing of whether a dopant dissolves or is shallow.", "The remaining notes are on the crystal's structure and ground state.", "The gap in r²SCAN+rVV10 is typically 20 to 30% too narrow, by our tests."], "structure": {"cell": {"a": 3.755, "c": 16.06}, "sites": [["Ga", "2g", 0, 0, 0.0757], ["Ga", "2h", "1/3", "2/3", 0.4243], ["Se", "2g", 0, 0, 0.3523], ["Se", "2i", "2/3", "1/3", 0.1478]], "relaxed_in": "r²SCAN+rVV10", "starting_structure": "a measured one from the Crystallography Open Database"}, "values": {"host_band_gap_eV": 1.84, "p_type_limit_above_valence_band_eV": -0.62, "n_type_limit_below_conduction_band_eV": -0.22, "growth_for_these_limits": "the best for each doping"}, "ground_state": {"method": "r²SCAN+rVV10", "program": "our DFT code", "energy_above_hull_meV_per_atom": 0, "magnetic_order": "none"}, "notes_on_the_results": {"notes": ["The limits are from vacancies of Ga and Se; the vacancy of a whole Ga₂ group; interstitial Ga and Se; the antisites Ga on Se and Se on Ga. Net charges are in brackets, with any spin. The elements' usual charges are no guide here, so each is taken with its electrons paired at growing charges of both signs, up to one that is too great for it, and beyond 4 only as far as its ions' full charges lead. Unpaired electrons are tried where one of those states has a level for them. A listed state needn't be the defect's stable one anywhere in the gap, and at a high charge may include carriers that the host traps beside it. A defect that rebuilds its bonds in a way that wasn't calculated may cost less, which would make a limit too hopeful. No group was calculated as an interstitial. The supercell has 56 atoms, and its images lie 9.9 Å apart. There, at one mean-value k-point, away from Γ, VASP relaxed 127 defect structures with PBEsol, and then, with r²SCAN+rVV10, each defect's best at each charge that it held. A relaxation stops, often at its first step in the second functional, once it is predicted to gain under 4 meV more in the first or 8 meV in the second, and that gain is counted. One that runs out of steps may have up to 50 meV left. The size correction (after Kumagai and Oba) uses a static permittivity taken as 6.1 to 10.4 by axis. In our DFT code's perturbation theory with r²SCAN a polar vibration is too near zero in frequency to fix the permittivity, and that vibration is taken as real and very soft.", "Aligned by the mean electrostatic potential, HSE06's valence-band top lies 0.18 eV below r²SCAN+rVV10's, and its conduction-band bottom 0.26 eV above r²SCAN+rVV10's, whose gap is 1.40 eV with the supercell's settings. The chemical potentials are bounded by the crystal's competing phases, calculated in our DFT code with r²SCAN+rVV10 at 0 K. Any lower form of its own formula is ignored.", "p-type limit: −0.62 eV, counted from the valence-band top into the gap, and so inside the band. Only with the Fermi level there would interstitial Ga (3+) cost nothing. This is in the growth that favours p-type doping most, with chemical potentials, counted from the elements at 0 K, of −0.60 eV for Ga and −0.75 eV for Se, in equilibrium with solid Ga₇Se₁₀ (structure by analogy). The limit depends on how stable solid Ga₇Se₁₀ really is, for which only a predicted structure was used.", "In that growth, with the Fermi level at the valence-band top, the formation energies, in the order in which the donors would pin it, are 1.86 eV for interstitial Ga (3+), 1.55 eV for interstitial Ga (2+, spin 1/2), 3.41 eV for Ga on Se (3+), 4.64 eV for interstitial Se (4+), 1.32 eV for interstitial Ga (+), 2.98 eV for interstitial Se (2+), 3.04 eV for the Se vacancy (2+), 3.38 eV for Ga on Se (2+, spin 1/2), 2.73 eV for the Se vacancy (+, spin 1/2), 2.96 eV for the Ga vacancy (+), 3.21 eV for interstitial Se (+, spin 1/2), 3.27 eV for Ga on Se (+) and 3.29 eV for Se on Ga (+). Where a defect costs more at a greater charge, by these energies it never takes that charge with the Fermi level in the gap. Interstitial Ga (3+) has 6 Se at 2.73 to 2.77 Å and 1 Ga at 3.16 Å.", "n-type limit: −0.22 eV, counted from the conduction-band bottom into the gap, and so inside the band. Only with the Fermi level there would the Ga vacancy (3−) and Ga on Se (3−) cost nothing. By HSE06's edges that is too near the edge to tell whether n-type doping is hindered. This is in the growth that favours n-type doping most, with chemical potentials, counted from the elements at 0 K, of −0.14 eV for Ga and −1.21 eV for Se.", "In that growth, with the Fermi level at the conduction-band bottom, the formation energies, in the order in which the acceptors would pin it, are 0.66 eV for the Ga vacancy (3−), 0.66 eV for Ga on Se (3−), 0.62 eV for the Se vacancy (2−), 1.48 eV for the Ga₂ vacancy (4−), 0.83 eV for the Ga vacancy (2−, spin 1/2), 1.62 eV for Se on Ga (3−), 1.13 eV for Ga on Se (2−, spin 1/2), 1.97 eV for the Ga₂ vacancy (3−, spin 1/2), 1.87 eV for Se on Ga (2−, spin 1/2), 0.97 eV for Ga on Se (−), 1.06 eV for the Ga vacancy (−), 1.07 eV for the Se vacancy (−, spin 1/2), 2.71 eV for the Ga₂ vacancy (2−), 2.85 eV for interstitial Se (2−), 2.04 eV for interstitial Ga (−), 2.29 eV for Se on Ga (−) and 3.94 eV for the Ga₂ vacancy (−, spin 1/2). Where a defect costs more at a greater charge, by these energies it never takes that charge with the Fermi level in the gap. Around the Ga vacancy (3−), one Ga atom nearby moves 1.0 Å, to lie between two empty sites, and then has 6 Se at 2.96 to 3.36 Å.", "The Ga vacancy (3+), the Ga vacancy (2+), the Se vacancy (4+), the Se vacancy (3+), the Ga₂ vacancy (2+), the Ga₂ vacancy (+), interstitial Se (3+), Ga on Se (5+), Ga on Se (4+), Se on Ga (3+) and Se on Ga (2+) are left out, since each doesn't hold that charge here, and takes electrons from the valence band or from distant atoms. The Se vacancy (4−), the Se vacancy (3−), the Ga₂ vacancy (6−), the Ga₂ vacancy (5−), interstitial Ga (3−), interstitial Ga (2−), interstitial Se (4−), interstitial Se (−), interstitial Se (3−), Se on Ga (5−) and Se on Ga (4−) are left out, since each doesn't hold that charge here, and gives electrons to the conduction band or to distant atoms. Whether a defect holds a charge was tested only in PBEsol or r²SCAN, so a state that is left out might be held with the Fermi level between r²SCAN's band edge and HSE06's. Both limits lie beyond r²SCAN's own band edges, so such a state could pin the Fermi level sooner. A hole or an electron in a wide orbital that is made of a band's own states is taken to move with that band's edge from r²SCAN to HSE06. The formation energies above include that change, which is 0.37 eV for the Ga vacancy (+), 0.18 eV for the Se vacancy (+, spin 1/2), 0.37 eV for interstitial Ga (3+), 0.18 eV for interstitial Ga (2+, spin 1/2) and 0.26 eV for Ga on Se (2−, spin 1/2)."]}, "run_times": {"this_property": ["Our DFT code, r²SCAN single point, 2 runs (8 atoms): 8 s (72 k-points) and 13 s (300 k-points) on 4 vCPUs (AMD EPYC).", "Our DFT code, r²SCAN single point with band energies, 3 runs (8 atoms): from 9 s (128 k-points, bands at 4 k-points) to 17 s (72 k-points, bands at 56 k-points) on 4 vCPUs (AMD EPYC), summing to 36 s.", "Our DFT code, HSE06 single point with band energies (8 atoms, 98 k-points, bands at 3 k-points): 63 s on 16 vCPUs (AMD EPYC).", "Our DFT code, r²SCAN DFPT Γ-point phonons, permittivity and Born charges with their ground state (8 atoms, 128 k-points, 432-point k-mesh for the density and further k-points of its own for the field's response): 59 s on 16 vCPUs (AMD EPYC).", "pydefect, finite-size charge corrections, 159 runs: 2 to 4 s each on 4 vCPUs, summing to 5.5 min.", "Its runs, timed or not, include those on the perfect crystal, and any on an element, but not those behind its hull of competing phases."]}}